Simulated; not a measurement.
{"formula": "Y2Ni3PdP4", "space_group": "P-4m2", "property": "band gap", "method": {"name": "HSE06, without phonons or spin–orbit coupling", "program": "dft", "known_error": "In our tests HSE06 closed several narrow gaps, of up to 0.3 eV, and an optical one of 0.75 eV. A zero can also be false where the real crystal has a lower symmetry."}, "structure": {"cell": {"a": 4.036, "c": 9.108}, "sites": [["Y", "2g", 0, 0.5, 0.2593], ["Ni", "1a", 0, 0, 0], ["Ni", "2g", 0, 0.5, 0.6116], ["Pd", "1b", 0.5, 0.5, 0], ["P", "1c", 0.5, 0.5, 0.5], ["P", "1d", 0, 0, 0.5], ["P", "2g", 0, 0.5, 0.8583]], "relaxed_in": "r²SCAN", "starting_structure": "a calculated one from the Alexandria database"}, "values": {"band_gap_eV": 0.0}, "ground_state": {"method": "r²SCAN", "program": "dft", "energy_above_hull_meV_per_atom": 45, "band_gap_eV": 0.0, "magnetic_order": "none"}, "run_times": {"this_property": ["HSE06 single point with band energies (10 atoms, 147 k-points, bands at 11 k-points): 35 s on 16 vCPUs (AMD EPYC)."]}}